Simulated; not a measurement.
{"formula": "Cu2CdGeTeS3", "space_group": "Cm", "property": "self-trapping of a carrier as a small polaron", "of": {"carrier": "electron"}, "method": {"name": "r²SCAN supercell at one k-point, searched from several distortions in PBEsol, with the carrier's self-interaction avoided by taking its energy from an orbital of the distorted, neutral cell and its forces from a run with a twentieth of it, and corrected for the cell's size", "program": "VASP 6.6.1, with our DFT code for the permittivities, and pydefect 0.10.1 for the correction", "known_error": "In 34 cases in oxides and halides, of which only three were free holes, it agreed with measurement on whether a carrier traps itself."}, "notes": ["A starting distortion around a single atom was calculated for Ge and Cu, and for no other element.", "Only a few of the crystal's bonds and sites were distorted, so a trap elsewhere isn't ruled out.", "The values leave out spin–orbit coupling.", "The remaining notes are on the crystal's structure and ground state.", "r²SCAN puts Cu's and Ag's filled d levels too high, so such a compound's gap is typically 0.6 to 1.1 eV too narrow, and can close."], "structure": {"cell": {"a": 8.033, "b": 7.992, "c": 6.672, "beta": 125.58}, "sites": [["Cu", "4b", 0, 0.2234, 0], ["Cd", "2a", 0.4881, 0, 0.4547], ["Ge", "2a", 0.9656, 0, 0.4669], ["Te", "2a", 0.3575, 0, 0.7596], ["S", "2a", 0.8784, 0, 0.7346], ["S", "4b", 0.3474, 0.2754, 0.2073]], "relaxed_in": "r²SCAN", "starting_structure": "a calculated one from the Open Quantum Materials Database"}, "values": {"trapping_energy_eV": 0.0}, "ground_state": {"method": "r²SCAN", "program": "our DFT code", "energy_above_hull_meV_per_atom": 41, "magnetic_order": "none"}, "notes_on_the_results": {"notes": ["The supercell has 48 atoms, and its images lie 10.4 Å apart. In that cell, at one mean-value k-point, away from Γ, VASP relaxed two starting distortions with PBEsol, in which none bound the electron, and then the likeliest of them with r²SCAN. In r²SCAN, at that k-point, the undistorted cell's lowest empty orbital is 35% on S, 25% on Ge, 16% on Te, 13% on Cu and 11% on Cd, counting only what lies within spheres about the atoms, which would miss much of it if it is s-like.", "No self-trapped electron was found. Held on and around one Ge (one with 3 S and 1 Te neighbours), it costs 0.61 eV more than a free electron at the conduction-band bottom, and is on the verge of spreading out. So the trapping energy is given as 0. A large polaron, wider than the cell, isn't ruled out."]}, "run_times": {"this_property": ["Our DFT code, r²SCAN single point (8 atoms, 60 k-points): 6 s on 4 vCPUs (AMD EPYC).", "Our DFT code, r²SCAN DFPT permittivity and Born charges with their ground state (8 atoms, 48 k-points): 69 s on 16 vCPUs (AMD EPYC).", "Our DFT code, r²SCAN DFPT Γ-point phonons with their ground state (8 atoms, 48 k-points): 9.9 min on 16 vCPUs (AMD EPYC).", "pydefect, finite-size charge corrections: 2 s on 4 vCPUs (AMD EPYC)."]}}